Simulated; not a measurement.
{"formula": "FeGe2", "space_group": "C2/m", "property": "magnetic moments under pressure", "method": {"name": "r²SCAN, from cells of slightly less and more volume with the shape and atoms relaxed, at 0 K", "program": "dft", "known_error": "In our tests of r²SCAN on three strongly magnetic metals, the net moment's fall with pressure was within 12% of the measured one in two of them, but three times too small in YFe₂, and in 29 crystals whose d ln m/d ln V was 1 or more, another meta-GGA found no magnetic order in half, and typically differed by a factor of two in the rest."}, "notes": ["The remaining notes are on the crystal's structure and ground state.", "r²SCAN puts the magnetic metals Cr, Fe and Co too low in energy beside many of their compounds, so one that has been made can seem unstable, most of all where that element is among its competing phases.", "r²SCAN can give a metal moments that are too large, or that the real one lacks, and can choose the wrong order."], "caution": "The crystal's structure or ground state is in some doubt; see the notes after the results.", "structure": {"cell": {"a": 8.659, "b": 3.275, "c": 7.21, "beta": 120.39}, "sites": [["Fe", "4i", 0.1509, 0, 0.1883], ["Ge", "4i", 0.1581, 0, 0.5495], ["Ge", "4i", 0.4034, 0, 0.1071]], "relaxed_in": "r²SCAN", "starting_structure": "a calculated one from the Alexandria database"}, "values": {"log_moment_slope_with_log_volume": 2.31, "hydrostatic_bulk_modulus_GPa": 101}, "ground_state": {"method": "r²SCAN", "program": "dft", "energy_above_hull_meV_per_atom": 166, "magnetic_order": "antiferromagnetic"}, "notes_on_the_results": {"notes": ["With 2% less and more volume (steps of 0.02 in ln V), and the shape and atoms relaxed, in the same magnetic order, the pressure changes by +2.13 and −1.91 GPa, which is a bulk modulus of 101 GPa. Each 1% of volume changes a by 0.23%, b by 0.53% and c by 0.31%, and the angles too.", "The integral of the spin density's size, which is 0.67 μB per atom, changes by −4.62% when squeezed and by +4.64% when stretched, so d ln m/d ln V is 2.31.", "The remaining notes are on the crystal's structure and ground state.", "Another structure of this formula, one from the Materials Project in space group I4/mcm, lies 37 meV per atom below the crystal."]}, "run_times": {"this_property": ["r²SCAN relaxation in a fixed cell, 9 runs (12 atoms, 528 k-points, spin-polarised): from 30 s (1 step) to 46 s (4 steps) on 16 vCPUs (AMD EPYC), summing to 5.8 min."]}}